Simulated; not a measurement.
{"formula": "CoPtSnO6", "space_group": "P4_2nm", "property": "Bader charges", "method": {"name": "r²SCAN+U (U = 2.3 eV on Co), with Bader's analysis of the density", "program": "our DFT code", "known_error": "In our tests on over 100 crystals, our DFT code's and VASP's mean charges of an element differed by 0.01 e in the median, and by about 0.3 e at most, in perchlorates, where our DFT code's match a calculation with all the electrons."}, "notes": ["A Bader charge is not an oxidation state: in a salt it's usually smaller, and in an alloy it also counts how the atoms share the space.", "Our own script averages the atoms' charges, and gives any maximum of the density on a bond between two like atoms of a non-metal or metalloid to those atoms.", "Electrons between the atoms, as in an electride, count as an atom's unless the density has a maximum there.", "The values leave out spin–orbit coupling.", "The remaining notes are on the crystal's structure and ground state.", "r²SCAN+U can choose the wrong magnetic order, or give one to a crystal that really has none."], "caution": "The crystal's structure or ground state is in some doubt; see the notes after the results.", "values": {"mean_charges_e": {"Co": 1.79, "Pt": 1.89, "Sn": 2.59, "O": -1.04}, "mean_basin_volumes_Å3": {"Co": 7.7, "Pt": 11.8, "Sn": 9.9, "O": 11.6}}, "structure": {"cell": {"a": 4.582, "c": 9.461}, "sites": [["Co", "2a", 0, 0, 0], ["Pt", "2a", 0, 0, 0.3317], ["Sn", "2a", 0, 0, 0.6647], ["O", "4c", 0.1868, 0.1868, 0.1658], ["O", "4c", 0.1986, 0.1986, 0.4926], ["O", "4c", 0.2007, 0.2007, 0.8343]], "relaxed_in": "r²SCAN+U (U = 2.3 eV on Co)", "starting_structure": "a calculated one from the Alexandria database"}, "ground_state": {"method": "r²SCAN+U", "program": "our DFT code", "energy_above_hull_meV_per_atom": 83, "magnetic_order": "antiferromagnetic", "kind_of_order_is_decided_in_this_method": false}, "notes_on_the_results": {"notes": ["The remaining notes are on the crystal's structure and ground state.", "The magnetic order is undecided, since the lowest states are too close to rank with confidence.", "The crystal comes out as a metal with its U, which suits insulators: a U favours moments, and an order of charges or orbitals that would open a gap can be missed."]}, "run_times": {"this_property": ["Our DFT code, r²SCAN+U single point with Bader charges (36 atoms, 256 k-points, spin-polarised): 95 s on 16 vCPUs (AMD EPYC)."]}}